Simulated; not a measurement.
{"formula": "GaCr3N2", "space_group": "Cmcm", "property": "magnetic moments under pressure", "method": {"name": "r²SCAN, from cells of slightly less and more volume with the shape and atoms relaxed, at 0 K", "program": "dft", "known_error": "In our tests of r²SCAN on three strongly magnetic metals, the net moment's fall with pressure was within 12% of the measured one in two of them, but three times too small in YFe₂, and in 29 crystals whose d ln m/d ln V was 1 or more, another meta-GGA found no magnetic order in half, and typically differed by a factor of two in the rest."}, "notes": ["r²SCAN can give V, Cr or Mn moments that are too large, or that the real metal lacks, and may then make it far too soft. In one test, on ten metals in which a third or more of the atoms were of those elements and had at least 1 μB, three bulk moduli were 24 to 43% below the measured ones, and the rest within 18%.", "The remaining notes are on the crystal's structure and ground state.", "r²SCAN can give a metal moments that are too large, or that the real one lacks, and can choose the wrong order."], "structure": {"cell": {"a": 2.966, "b": 4.883, "c": 17.837}, "sites": [["Ga", "4c", 0, 0.022, 0.25], ["Cr", "4a", 0, 0, 0], ["Cr", "8f", 0, 0.3095, 0.633], ["N", "8f", 0, 0.3426, 0.069]], "relaxed_in": "r²SCAN", "starting_structure": "a calculated one from the Open Quantum Materials Database"}, "values": {"log_moment_slope_with_log_volume": 0.82, "hydrostatic_bulk_modulus_GPa": 174}, "ground_state": {"method": "r²SCAN", "program": "dft", "energy_above_hull_meV_per_atom": 22, "magnetic_order": "antiferromagnetic"}, "notes_on_the_results": {"notes": ["With 2% less and more volume (steps of 0.02 in ln V), and the shape and atoms relaxed, in the same magnetic order, the pressure changes by +3.65 and −3.31 GPa, which is a bulk modulus of 174 GPa. Each 1% of volume changes a by 0.31%, b by 0.39% and c by 0.30%.", "The integral of the spin density's size, which is 1.43 μB per atom, changes by −1.63% when squeezed and by +1.65% when stretched, so d ln m/d ln V is 0.82.", "The remaining notes are on the crystal's structure and ground state.", "The crystal's relaxation began in space group P6_3/mmc with 12 atoms in the primitive cell, and didn't keep that symmetry."]}, "run_times": {"this_property": ["r²SCAN relaxation in a fixed cell, 6 runs (24 atoms, 336 k-points, spin-polarised): from 26 s (3 steps) to 45 s (4 steps) on 16 vCPUs, summing to 3.5 min."]}}